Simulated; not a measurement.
{"formula": "ScMg2Pd9", "space_group": "P4/mmm", "property": "electric field gradients and quadrupole couplings", "method": {"name": "r²SCAN", "program": "our DFT code", "known_error": "In our tests on 74 crystals, 83 quadrupole couplings of various elements lay typically 10% from the measured ones, and within 25% four times in five, though small ones can be far off."}, "notes": ["The gradients are for atoms at rest. Vzz is the tensor's principal value of largest size. A coupling is the size of eQVzz/h, for the isotope's tabulated quadrupole moment Q (Stone, IAEA, INDC(NDS)-0833, 2021). A site's number counts its element's sites in the structure's order."], "caution": "Some of these results are doubtful; see the notes after them.", "values": {"sites": {"Sc": {"Vzz_1e21_V_per_m2": -0.28, "asymmetry": 0.0, "Vzz_axis": "along c", "isotope": "45Sc", "quadrupole_coupling_size_MHz": 1.5, "highest_NQR_line_MHz": 0.322}, "Mg": {"Vzz_1e21_V_per_m2": 0.01}, "Pd1": {"Vzz_1e21_V_per_m2": -9.26, "asymmetry": 0.0, "isotope": "105Pd", "quadrupole_coupling_size_MHz": 148, "highest_NQR_line_MHz": 44.3}, "Pd2": {"Vzz_1e21_V_per_m2": -3.58, "asymmetry": 0.4, "isotope": "105Pd", "quadrupole_coupling_size_MHz": 57.1, "highest_NQR_line_MHz": 16.6}, "Pd3": {"Vzz_1e21_V_per_m2": -3.45, "asymmetry": 0.0, "isotope": "105Pd", "quadrupole_coupling_size_MHz": 55.0, "highest_NQR_line_MHz": 16.5}, "Pd4": {"Vzz_1e21_V_per_m2": -5.93, "asymmetry": 0.18, "isotope": "105Pd", "quadrupole_coupling_size_MHz": 94.7, "highest_NQR_line_MHz": 28.2}}}, "structure": {"cell": {"a": 3.951, "c": 11.818}, "sites": [["Sc", "1a", 0, 0, 0], ["Mg", "2g", 0, 0, 0.3356], ["Pd", "1c", 0.5, 0.5, 0], ["Pd", "2e", 0, 0.5, 0.5], ["Pd", "2h", 0.5, 0.5, 0.3335], ["Pd", "4i", 0, 0.5, 0.1683]], "relaxed_in": "r²SCAN", "starting_structure": "a calculated one from the Alexandria database"}, "ground_state": {"method": "r²SCAN", "program": "our DFT code", "energy_above_hull_meV_per_atom": 10, "magnetic_order": "none"}, "notes_on_the_results": {"notes": ["The gradient at Pd1, Pd2, Pd3 and Pd4 is what is left of large parts that cancel. In our repeats of gradients over 0.3 × 10²¹ V/m² that passed our other checks, our DFT code's and VASP's sizes differed by over a quarter at 3 of 36 sites of Pd and 12 of 55 of Pt.", "At Mg, Pd1, Pd2, Pd3 and Pd4, a coarser mesh of k-points may change the gradient by up to a quarter, or by 0.04 × 10²¹ V/m² where it is small.", "At Mg the asymmetry comes out as 0.00, and 25Mg's coupling and highest NQR line as 0.066 and 0.02 MHz. Only Vzz is given as a value, and it shows only that the gradient is near zero, since in a metal so small a one may be mostly the k-mesh's noise."]}, "run_times": {"this_property": ["Our DFT code, r²SCAN single point with electric field gradients (12 atoms, 1,014 k-points): 13 s on 16 vCPUs (AMD EPYC).", "Our DFT code, r²SCAN single point with electric field gradients (12 atoms, 486 k-points): 26 s on 4 vCPUs (AMD EPYC).", "Together these used 5.2 vCPU-minutes."]}}